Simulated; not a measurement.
{"series": "AlH(CH3)2Br* → Al(CH3)2Br* + H*, on the clean faces of conductors", "what_changes": "the face", "about": "These values are gathered from the members' own records, and the series may have further members that aren't given here. A pair of members is compared in the methods that have both. The methods disagree on it if two put it in opposite orders, each by more than any stated margin, and it's otherwise too close to tell if one is within that margin. Signs are counted likewise. A percentage is null where the mean size is within the margin. Agreement between methods doesn't show that they're right.", "quantities": [{"quantity": "the reaction's energy, in eV", "methods_and_checks": ["Plane-wave PAW DFT. rev-vdW-DF2 made the structures and vibrations, from starts that learned potentials proposed, and r²SCAN+rVV10, optB88-vdW and RPBE are single points on those structures. optB88-vdW is close kin to rev-vdW-DF2, so their agreement shows little, and RPBE has no dispersion, so it binds large fragments too weakly. A star marks what is adsorbed. Each fragment is alone in its cell on a clean face, where a film that grows is crowded and rough. Energies are electronic, with no zero-point energy unless they say so. Against 9 binding energies of H, O and small molecules on Ru, Rh and Ir, derived from measurements, the mean absolute error was 0.33 eV (29% of the mean size) in rev-vdW-DF2, 0.49 (43%) in r²SCAN+rVV10, 0.33 (29%) in optB88-vdW and 0.29 (25%) in RPBE. In rev-vdW-DF2, all of them were too strong. RPBE's error is mostly that of NH₃ and two alkanes, which it binds too weakly or not at all. In rev-vdW-DF2, 7 differences between them of over 0.2 eV (0.61 on average) were 25% off, and 100% had the right sign. So rev-vdW-DF2 missed our pass mark (0.2 eV and 25%, with differences under 50% off and 85% right in sign). Trends between faces are barely tested. No measured case had a halogen, a precursor or a large ligand, or was on Mo or a compound. In all 26 whole reactions that were checked against tabulated enthalpies (of metal halides, carbonyls and RuO₄), all four methods put the way from the gaseous precursor to the film too far uphill, by a mean 1.6 to 1.9 eV a molecule (47% to 57% of the mean size). Their spread doesn't show this error, and how it's shared among the steps is unknown."], "members": [{"member": "Al₃Sc(111)", "rev-vdW-DF2": -0.24, "r²SCAN+rVV10": -0.28, "optB88-vdW": -0.21, "RPBE": -0.25}, {"member": "Al₃Ta(110)", "rev-vdW-DF2": 0.03, "r²SCAN+rVV10": -0.09, "optB88-vdW": 0.19, "RPBE": 0.28}, {"member": "Al₃Ti(110)", "rev-vdW-DF2": 0.11, "r²SCAN+rVV10": 0.2, "optB88-vdW": 0.12, "RPBE": 0.08}, {"member": "γ-TiAl(110)", "note": "AlH(CH3)2Br* is 0.21 eV higher in rev-vdW-DF2 in the lowest pose found with no bond past the usual limit.", "rev-vdW-DF2": -0.48, "r²SCAN+rVV10": -0.45, "optB88-vdW": -0.5, "RPBE": -0.56}], "agreement": {"margin": 0.05, "all methods but RPBE": {"on_each_member's_sign": {"agree": 3, "disagree": 1}, "on_each_pair's_order": {"agree": 5, "disagree": 1}}, "all methods": {"on_each_member's_sign": {"agree": 3, "disagree": 1}, "on_each_pair's_order": {"agree": 5, "disagree": 1}}, "r²SCAN+rVV10 against rev-vdW-DF2": {"on_each_member's_sign": {"agree": 3, "disagree": 0, "too_close_to_tell": 1}, "on_each_pair's_order": {"agree": 6, "disagree": 0}, "mean_difference": -0.01, "mean_absolute_difference_as_percent_of_the_mean_size": 32.6, "mean_absolute_difference_in_changes_between_members_as_percent_of_their_mean_size": 34.3}, "optB88-vdW against rev-vdW-DF2": {"on_each_member's_sign": {"agree": 3, "disagree": 0, "too_close_to_tell": 1}, "on_each_pair's_order": {"agree": 5, "disagree": 1}, "mean_difference": 0.045, "mean_absolute_difference_as_percent_of_the_mean_size": 25.6, "mean_absolute_difference_in_changes_between_members_as_percent_of_their_mean_size": 27.5}, "RPBE against rev-vdW-DF2": {"on_each_member's_sign": {"agree": 3, "disagree": 0, "too_close_to_tell": 1}, "on_each_pair's_order": {"agree": 5, "disagree": 1}, "mean_difference": 0.0325, "mean_absolute_difference_as_percent_of_the_mean_size": 43.0, "mean_absolute_difference_in_changes_between_members_as_percent_of_their_mean_size": 49.5}}}, {"quantity": "the barrier, as the rise from the reactants to the highest of them, the top and the products, in eV", "methods_and_checks": ["Plane-wave PAW DFT. rev-vdW-DF2 made the structures and vibrations, from starts that learned potentials proposed, and r²SCAN+rVV10, optB88-vdW and RPBE are single points on those structures. optB88-vdW is close kin to rev-vdW-DF2, so their agreement shows little, and RPBE has no dispersion, so it binds large fragments too weakly. A star marks what is adsorbed. Each fragment is alone in its cell on a clean face, where a film that grows is crowded and rough. Energies are electronic, with no zero-point energy unless they say so. Against 15 barriers of small molecules on Ru, Rh, Ir and NiAl, derived from measurements (three are those of functionals that match molecular beams, one of them RPBE), the mean absolute error was 0.41 eV (46% of the mean size) in rev-vdW-DF2, 0.50 (55%) in r²SCAN+rVV10, 0.35 (39%) in optB88-vdW and 0.16 (18%) in RPBE. On average rev-vdW-DF2 put the 7 from the gas 0.56 eV (77%) too low, the 5 splittings on the surface 0.29 eV (31%) too low and the 3 recombinations 0.28 eV (22%) too high. In rev-vdW-DF2, 29 differences between them of over 0.2 eV (0.87 on average) were 58% off, and 86% had the right sign. So rev-vdW-DF2 missed our pass mark (0.2 eV and 25%, with differences under 50% off and 85% right in sign). RPBE met it. Trends between faces are barely tested. No measured case had a halogen, a precursor or a large ligand, or was on Mo or a silicide. In all 26 whole reactions that were checked against tabulated enthalpies (of metal halides, carbonyls and RuO₄), all four methods put the way from the gaseous precursor to the film too far uphill, by a mean 1.6 to 1.9 eV a molecule (47% to 57% of the mean size). Their spread doesn't show this error, and how it's shared among the steps is unknown."], "members": [{"member": "Al₃Sc(111)", "note": "On the lowest proposed path DFT couldn't converge this step's saddle, so the barrier is only an estimate, which may be too high or too low.", "rev-vdW-DF2": 0.0, "r²SCAN+rVV10": 0.0, "optB88-vdW": 0.0, "RPBE": 0.06}, {"member": "Al₃Ta(110)", "rev-vdW-DF2": 0.35, "r²SCAN+rVV10": 0.23, "optB88-vdW": 0.55, "RPBE": 0.69}, {"member": "Al₃Ti(110)", "rev-vdW-DF2": 0.11, "r²SCAN+rVV10": 0.2, "optB88-vdW": 0.12, "RPBE": 0.08}, {"member": "γ-TiAl(110)", "note": "The Al–H distance is already 2.04 Å in the minimum before this saddle, as such a bond is stretched in the reactant too. AlH(CH3)2Br* is 0.21 eV higher in rev-vdW-DF2 in the lowest pose found with no bond past the usual limit. On a rigid slab the saddle has no imaginary mode, so its lowest one is left out of the rates.", "rev-vdW-DF2": 0.0, "r²SCAN+rVV10": 0.01, "optB88-vdW": 0.0, "RPBE": 0.0}], "agreement": {"margin": 0.05, "all methods but RPBE": {"on_each_member's_sign": {"agree": 2, "disagree": 0, "too_close_to_tell": 2}, "on_each_pair's_order": {"agree": 4, "disagree": 0, "too_close_to_tell": 2}}, "all methods": {"on_each_member's_sign": {"agree": 2, "disagree": 0, "too_close_to_tell": 2}, "on_each_pair's_order": {"agree": 3, "disagree": 0, "too_close_to_tell": 3}}, "r²SCAN+rVV10 against rev-vdW-DF2": {"on_each_member's_sign": {"agree": 2, "disagree": 0, "too_close_to_tell": 2}, "on_each_pair's_order": {"agree": 4, "disagree": 0, "too_close_to_tell": 2}, "mean_difference": -0.005, "mean_absolute_difference_as_percent_of_the_mean_size": 47.8, "mean_absolute_difference_in_changes_between_members_as_percent_of_their_mean_size": 55.2}, "optB88-vdW against rev-vdW-DF2": {"on_each_member's_sign": {"agree": 2, "disagree": 0, "too_close_to_tell": 2}, "on_each_pair's_order": {"agree": 5, "disagree": 0, "too_close_to_tell": 1}, "mean_difference": 0.0525, "mean_absolute_difference_as_percent_of_the_mean_size": 45.7, "mean_absolute_difference_in_changes_between_members_as_percent_of_their_mean_size": 52.6}, "RPBE against rev-vdW-DF2": {"on_each_member's_sign": {"agree": 2, "disagree": 0, "too_close_to_tell": 2}, "on_each_pair's_order": {"agree": 4, "disagree": 0, "too_close_to_tell": 2}, "mean_difference": 0.0925, "mean_absolute_difference_as_percent_of_the_mean_size": 93.5, "mean_absolute_difference_in_changes_between_members_as_percent_of_their_mean_size": 100.9}}}]}